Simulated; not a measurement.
{"material": "amorphous SiO₂/largely crystalline HfO₂ with an oxide layer of 75% Ge and 25% Po", "family": "dipole layers between amorphous silica and largely crystalline hafnia", "design": {"dopant": "Po", "codopant": "Ge", "share": 75}, "added_cations_1e14_per_cm2": {"Ge": 5.44, "Po": 1.81}, "method": "Learned potentials made this structure. NEP89 quenched the two films, and PET-MAD relaxed them, and then, with every mass set to 25 u, melted the middle of the stack at 5000 K, held it at 3200 K for 4.5 ps, cooled it to 1400 K in 9 ps and then to 100 K, and relaxed it. r²SCAN at 500 eV (PAW, Γ point, dipole correction) then relaxed it for up to 12 steps, towards 0.12 eV/Å. Atoms tagged 0 stayed where the potentials put them, and those tagged 2 moved as one body. The undoped stacks' and crystalline oxides' values were calculated beforehand in the DFT code, with the same PAW files. A threshold shift is the vacuum step of a blank, which is the same stack with a layer of HfO₂, less this stack's.", "check_against_measurements": "This method missed its check: for six elements, differences between mean shifts were 0.32 V off, where 0.25 was allowed and predicting no change gives 0.44. That supports a large change's direction, and not its size. The other quantities are unchecked. No measured shift was compared for Ge. No measured shift was compared for Po.", "limits": "There is no silicon channel, gate metal or fixed charge, and the layer was put at the interface by hand. The potentials have no explicit long-range electrostatics. PET-MAD's energies favour large dipoles more than r²SCAN's do, so it probably exaggerates differences between layers. The slab's free faces can set its gap. The melt's height is fixed by an assumed volume for each oxide, which the added thickness mostly repeats.", "note": "This is one small glass. Its step scatters from glass to glass by 0.6 to 1.2 V, depending on the layer, so only the mean of many is a prediction. A state's shares are as the DFT code divides it among the atoms, and another division would give other shares.", "zero_of_the_shifts": "The blank only adds HfO₂ to HfO₂, which should shift nothing, yet its vacuum step lies 0.26 ± 0.05 V from that of the stack with no layer, for an unknown cause. So the zero of these shifts is unsure by about that much, and those from the blank were mostly more negative than the measured ones.", "threshold_shift_of_all_cells_V": {"mean": -0.609, "standard_error": 0.074, "cells": 126, "mean_from_the_stack_with_no_layer": -0.348}, "r2SCAN": {"vacuum_step_hafnia_less_silica_eV": -1.531, "slab_gap_eV": 3.567, "highest_filled_state_shares": {"Si": 0.02, "O": 0.92, "Hf": 0.01, "Ge": 0.01, "Po": 0.03}, "lowest_empty_state_shares": {"Si": 0.02, "O": 0.47, "Hf": 0.06, "Ge": 0.02, "Po": 0.43}, "threshold_shift_V": 0.135, "largest_force_left_eV_per_angstrom": 0.617, "dopants": {"Ge": {"effective_coordination_number": 4.39, "oxygen_bond_angstrom": 1.797, "share_of_its_oxygens_on_Si": 0.05, "share_of_its_oxygens_on_Hf": 0.82}, "Po": {"effective_coordination_number": 3.99, "oxygen_bond_angstrom": 2.117, "share_of_its_oxygens_on_Si": 0.67, "share_of_its_oxygens_on_Hf": 0.44}}, "Si_O_Si_bridges": 42, "oxygens_on_one_Si": 12, "O_O_bonds": 0}, "structure_from_the_learned_potentials": {"cell_angstrom": [10.5, 10.5, 29.0], "elements": "Si O O Si O O O O O O O O O O Si O O O O Si O Si O Si O O O Si O O Si O Si Si O O O O O Si O O Si Si Si Si Si O O O O O O Si Si O O O Si Si Si Si O O O O O O Si Si O O O O Hf O O Hf Hf O O Hf O O O O O Hf Hf O O Hf Hf O O Hf O O O O O Hf O O O Hf Hf Hf O O Hf O O O Hf O O O O O O O O Hf O Hf Hf Hf Hf O O O O O O O O Hf Hf Hf Hf O O O Ge O O O Ge Ge O O Po Ge Po O O O Ge O O Ge O O O O O O", "tags": "100111110011010010000000101011011001100100010100000110010011110011111001221221222221111112221121211121212221121212221122112211212111221212221111111111111111111111111111", "positions_angstrom": [[5.848, 5.141, 9.745], [6.033, 1.217, 6.238], [3.886, 8.082, 8.554], [4.512, 4.722, 12.196], [1.473, 1.545, 11.822], [1.172, 6.657, 11.672], [10.155, 0.468, 9.87], [6.548, 3.692, 9.876], [4.447, 2.524, 7.964], [1.002, 2.716, 5.201], [1.368, 4.041, 11.279], [8.255, 2.99, 11.905], [8.086, 0.843, 7.923], [1.31, 8.039, 9.596], [3.244, 1.565, 8.494], [6.092, 9.52, 7.77], [4.062, 6.116, 12.912], [9.304, 9.105, 7.972], [6.905, 5.936, 5.966], [1.547, 9.244, 5.804], [5.449, 5.414, 8.217], [9.769, 4.477, 8.433], [0.288, 3.91, 7.333], [2.596, 6.413, 5.928], [6.938, 9.341, 14.997], [10.462, 9.365, 5.525], [7.93, 9.54, 9.935], [6.982, 0.121, 6.94], [7.708, 1.45, 14.167], [4.474, 5.087, 10.597], [2.14, 1.703, 5.816], [9.849, 2.966, 14.096], [6.758, 10.249, 10.767], [4.805, 9.402, 8.741], [7.857, 9.764, 5.872], [8.994, 3.254, 9.302], [0.992, 9.524, 11.704], [8.753, 5.523, 7.743], [1.642, 5.239, 5.33], [2.381, 2.803, 11.338], [5.622, 3.816, 6.065], [9.032, 7.354, 5.909], [8.516, 5.862, 6.179], [8.806, 2.088, 13.186], [4.952, 2.414, 6.414], [0.338, 0.492, 11.393], [9.152, 8.893, 6.337], [4.192, 6.049, 5.908], [2.104, 0.169, 5.264], [2.278, 7.878, 5.222], [9.487, 4.816, 5.318], [2.908, 2.198, 9.926], [9.487, 8.001, 11.43], [5.515, 5.344, 6.581], [2.284, 7.912, 8.305], [5.318, 9.708, 10.244], [2.138, 6.531, 7.483], [2.01, 1.713, 7.452], [8.932, 10.322, 8.953], [0.589, 8.062, 11.061], [0.38, 5.294, 11.162], [7.777, 2.78, 10.327], [3.814, 0.082, 8.332], [1.738, 9.137, 7.408], [0.034, 5.361, 9.566], [9.605, 0.833, 12.43], [6.898, 6.152, 10.479], [3.592, 3.353, 12.293], [5.262, 9.43, 15.072], [0.465, 4.179, 5.743], [3.65, 2.209, 5.466], [6.883, 9.82, 12.305], [7.237, 9.993, 23.733], [1.989, 2.982, 23.75], [10.398, 9.051, 16.84], [1.989, 9.986, 23.738], [4.432, 6.479, 23.799], [2.273, 8.352, 19.653], [5.861, 2.982, 22.259], [9.676, 2.986, 23.796], [7.236, 2.989, 23.726], [0.616, 9.987, 22.266], [9.678, 6.489, 23.79], [8.96, 10.487, 16.569], [0.626, 7.989, 18.449], [8.716, 3.092, 19.861], [6.724, 5.256, 18.099], [7.685, 4.848, 19.76], [2.257, 4.931, 19.6], [1.989, 6.489, 23.749], [4.432, 2.977, 23.794], [0.618, 2.988, 22.275], [4.872, 6.59, 18.465], [1.34, 10.346, 17.52], [10.001, 4.737, 21.981], [4.879, 10.134, 18.425], [2.025, 8.234, 21.786], [0.859, 9.889, 20.224], [6.019, 9.79, 20.079], [4.189, 9.638, 13.928], [7.273, 8.236, 21.781], [7.507, 7.52, 16.039], [10.0, 8.238, 21.975], [1.248, 7.745, 15.898], [2.028, 4.739, 21.793], [8.531, 8.237, 23.363], [3.281, 1.229, 23.372], [8.047, 1.075, 19.741], [3.363, 6.606, 19.901], [7.275, 4.744, 21.777], [1.627, 0.844, 19.171], [4.432, 9.979, 23.797], [4.061, 4.347, 18.956], [9.678, 9.987, 23.789], [8.528, 1.237, 23.36], [7.272, 1.238, 21.775], [10.001, 1.33, 18.932], [6.36, 8.112, 17.857], [10.0, 1.24, 21.976], [4.745, 1.23, 21.975], [3.827, 8.336, 18.162], [0.806, 6.339, 20.194], [4.75, 4.733, 21.984], [3.281, 8.229, 23.372], [3.246, 10.113, 19.711], [7.471, 8.257, 19.624], [8.528, 4.737, 23.364], [7.622, 5.64, 12.231], [5.862, 9.983, 22.264], [1.138, 3.122, 19.759], [3.957, 1.556, 18.548], [1.57, 5.521, 17.805], [2.025, 1.242, 21.787], [4.748, 8.231, 21.981], [6.128, 6.524, 20.148], [7.238, 6.488, 23.743], [6.168, 3.063, 19.964], [0.619, 6.488, 22.272], [5.867, 6.483, 22.269], [3.284, 4.73, 23.377], [7.402, 1.032, 16.162], [4.647, 5.655, 16.723], [7.2, 5.58, 15.48], [0.379, 2.997, 17.04], [1.233, 5.977, 16.122], [5.657, 3.04, 16.885], [5.282, 10.482, 16.345], [9.217, 8.132, 15.285], [9.753, 3.539, 15.768], [6.1, 4.717, 16.508], [8.255, 2.925, 16.459], [7.525, 7.241, 13.39], [3.256, 7.436, 14.211], [10.051, 6.62, 18.887], [8.562, 8.973, 13.189], [4.996, 7.8, 15.4], [8.691, 9.746, 19.788], [10.181, 5.256, 15.659], [5.031, 2.916, 18.59], [7.083, 1.314, 10.427], [6.038, 4.51, 12.708], [10.14, 3.113, 18.673], [2.507, 5.612, 15.001], [8.702, 6.646, 20.094], [9.529, 5.211, 12.019], [6.791, 0.953, 18.204], [9.532, 4.911, 18.536], [8.861, 7.602, 17.731]]}, "structure_after_r2SCAN": {"cell_angstrom": [10.5, 10.5, 29.0], "elements": "Si O O Si O O O O O O O O O O Si O O O O Si O Si O Si O O O Si O O Si O Si Si O O O O O Si O O Si Si Si Si Si O O O O O O Si Si O O O Si Si Si Si O O O O O O Si Si O O O O Hf O O Hf Hf O O Hf O O O O O Hf Hf O O Hf Hf O O Hf O O O O O Hf O O O Hf Hf Hf O O Hf O O O Hf O O O O O O O O Hf O Hf Hf Hf Hf O O O O O O O O Hf Hf Hf Hf O O O Ge O O O Ge Ge O O Po Ge Po O O O Ge O O Ge O O O O O O", "tags": "100111110011010010000000101011011001100100010100000110010011110011111001221221222221111112221121211121212221121212221122112211212111221212221111111111111111111111111111", "positions_angstrom": [[5.834, 4.845, 9.675], [6.033, 1.217, 6.238], [3.886, 8.082, 8.554], [4.45, 4.362, 12.089], [1.368, 1.376, 11.828], [1.138, 6.54, 11.695], [10.199, 0.391, 9.784], [6.58, 3.438, 9.425], [4.447, 2.524, 7.964], [1.002, 2.716, 5.201], [1.188, 3.876, 11.266], [8.194, 2.969, 11.735], [8.086, 0.843, 7.923], [1.346, 7.972, 9.607], [3.244, 1.565, 8.494], [6.092, 9.52, 7.77], [4.173, 5.92, 12.505], [9.304, 9.105, 7.972], [6.905, 5.936, 5.966], [1.547, 9.244, 5.804], [5.449, 5.414, 8.217], [9.769, 4.477, 8.433], [0.288, 3.91, 7.333], [2.596, 6.413, 5.928], [6.916, 9.132, 14.792], [10.462, 9.365, 5.525], [7.937, 9.502, 9.926], [6.982, 0.121, 6.94], [7.499, 1.329, 13.845], [4.46, 4.533, 10.463], [2.14, 1.703, 5.816], [9.791, 2.684, 13.805], [6.736, 10.178, 10.746], [4.805, 9.402, 8.741], [7.857, 9.764, 5.872], [9.071, 3.177, 9.239], [0.869, 9.364, 11.726], [8.753, 5.523, 7.743], [1.642, 5.239, 5.33], [2.225, 2.658, 11.332], [5.622, 3.816, 6.065], [9.032, 7.354, 5.909], [8.516, 5.862, 6.179], [8.67, 1.906, 12.936], [4.952, 2.414, 6.414], [0.272, 0.333, 11.33], [9.152, 8.893, 6.337], [4.192, 6.049, 5.908], [2.104, 0.169, 5.264], [2.278, 7.878, 5.222], [9.487, 4.816, 5.318], [2.814, 2.098, 9.935], [9.445, 7.812, 11.219], [5.515, 5.344, 6.581], [2.284, 7.912, 8.305], [5.289, 9.67, 10.247], [2.138, 6.531, 7.483], [2.01, 1.713, 7.452], [8.92, 10.301, 8.935], [0.548, 7.912, 11.005], [0.27, 5.189, 11.22], [7.78, 2.68, 10.13], [3.814, 0.082, 8.332], [1.738, 9.137, 7.408], [-0.046, 5.347, 9.626], [9.425, 0.63, 12.217], [6.843, 5.645, 10.683], [3.387, 3.151, 12.343], [5.23, 9.086, 14.68], [0.465, 4.179, 5.743], [3.65, 2.209, 5.466], [6.847, 9.658, 12.245], [7.284, 9.339, 23.185], [2.037, 2.328, 23.202], [10.359, 8.667, 16.479], [2.037, 9.332, 23.19], [4.48, 5.825, 23.251], [2.294, 7.67, 19.107], [5.909, 2.328, 21.711], [9.724, 2.332, 23.248], [7.284, 2.335, 23.178], [0.664, 9.333, 21.718], [9.726, 5.835, 23.242], [9.03, 10.256, 16.058], [0.572, 7.412, 17.954], [8.732, 2.429, 19.336], [6.897, 4.713, 17.498], [7.719, 4.197, 19.221], [2.316, 4.338, 19.053], [2.036, 5.835, 23.201], [4.48, 2.323, 23.246], [0.666, 2.334, 21.727], [4.918, 5.894, 17.84], [1.447, 9.796, 17.073], [10.049, 4.083, 21.433], [4.878, 9.449, 17.954], [2.073, 7.58, 21.238], [0.929, 9.235, 19.699], [6.12, 9.164, 19.566], [4.219, 9.277, 13.479], [7.321, 7.582, 21.233], [7.425, 7.06, 15.526], [10.047, 7.584, 21.427], [1.19, 7.417, 15.441], [2.076, 4.085, 21.245], [8.579, 7.583, 22.815], [3.328, 0.575, 22.824], [8.146, 0.373, 19.245], [3.439, 5.947, 19.38], [7.322, 4.09, 21.229], [1.766, 0.238, 18.758], [4.48, 9.325, 23.249], [4.097, 3.788, 18.247], [9.726, 9.333, 23.241], [8.576, 0.583, 22.812], [7.32, 0.584, 21.227], [10.116, 0.687, 18.49], [6.314, 7.592, 17.346], [10.048, 0.586, 21.428], [4.793, 0.576, 21.427], [3.809, 7.65, 17.616], [0.858, 5.731, 19.64], [4.798, 4.079, 21.436], [3.328, 7.575, 22.824], [3.322, 9.407, 19.259], [7.492, 7.599, 19.078], [8.576, 4.083, 22.816], [7.51, 5.186, 12.502], [5.91, 9.329, 21.716], [1.216, 2.502, 19.27], [3.956, 0.946, 18.172], [1.716, 5.041, 17.275], [2.072, 0.588, 21.239], [4.796, 7.577, 21.433], [6.155, 5.861, 19.555], [7.286, 5.834, 23.195], [6.155, 2.544, 19.409], [0.667, 5.834, 21.724], [5.915, 5.829, 21.721], [3.332, 4.076, 22.829], [7.339, 0.635, 15.76], [5.032, 5.05, 15.999], [7.422, 5.041, 14.797], [0.305, 2.452, 16.562], [1.292, 5.656, 15.673], [5.705, 2.371, 16.355], [5.033, 10.057, 15.978], [9.153, 7.825, 14.927], [9.702, 3.265, 15.452], [6.468, 3.983, 15.914], [8.102, 2.757, 16.049], [7.386, 7.06, 13.255], [3.264, 7.15, 13.763], [10.03, 6.03, 18.38], [8.53, 8.713, 12.954], [5.036, 7.442, 14.954], [8.79, 9.05, 19.129], [10.218, 4.943, 15.312], [5.038, 2.3, 18.036], [7.081, 1.235, 10.424], [5.87, 3.998, 12.743], [10.202, 2.469, 18.238], [2.585, 5.323, 14.572], [8.73, 6.008, 19.623], [9.467, 5.159, 12.142], [6.83, 0.382, 17.762], [9.612, 4.29, 18.092], [8.776, 6.997, 17.259]]}, "run_times": ["melt and quench of 2 cells with the learned potential PET-MAD, 64 runs (168 atoms): 3,401 to 5,595 s each on 4 vCPUs (AMD EPYC, Intel Xeon).", "r²SCAN relaxation, 128 runs (168 atoms): 415 to 2,333 s each on 16 vCPUs (AMD EPYC, Intel Xeon).", "HSE06 single point, 4 runs (168 atoms): 967 to 1,011 s each on 16 vCPUs (AMD EPYC)."]}